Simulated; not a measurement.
{"material": "amorphous SiO₂/largely crystalline HfO₂ with an oxide layer of 75% P and 25% Pr", "family": "dipole layers between amorphous silica and largely crystalline hafnia", "design": {"dopant": "P", "codopant": "Pr", "share": 25}, "added_cations_1e14_per_cm2": {"P": 5.44, "Pr": 1.81}, "method": "Learned potentials made this structure. NEP89 quenched the two films, and PET-MAD relaxed them, and then, with every mass set to 25 u, melted the middle of the stack at 5000 K, held it at 3200 K for 4.5 ps, cooled it to 1400 K in 9 ps and then to 100 K, and relaxed it. r²SCAN in our DFT code at 500 eV (PAW, Γ point, dipole correction) then relaxed it for up to 12 steps, towards 0.12 eV/Å. Atoms tagged 0 stayed where the potentials put them, and those tagged 2 moved as one body. The undoped stacks' and crystalline oxides' values were calculated beforehand in our DFT code, with the same PAW files. A threshold shift is the vacuum step of a blank, which is the same stack with a layer of HfO₂, less this stack's. The learned potential is poor for open 4f shells, so it melted La in place of Pr, and only the DFT relaxation tells the two apart. There Pr is trivalent, with its 4f electrons held in the core, so their levels are left out of the gap. In trials with P alone, no chain of bonds joined the silica to the hafnia in 3 of 16 cells. The shift of such a cell is that of two separate faces with the oxide between them, and not of a bonded gate stack.", "check_against_measurements": "This method missed its check: for six elements, differences between mean shifts were 0.32 V off, where 0.25 was allowed and predicting no change gives 0.44. That supports a large change's direction, and not its size. The other quantities are unchecked. No measured shift was compared for P. No measured shift was compared for Pr.", "limits": "There is no silicon channel, gate metal or fixed charge, and the layer was put at the interface by hand. The potentials have no explicit long-range electrostatics. PET-MAD's energies favour large dipoles more than r²SCAN's do, so it probably exaggerates differences between layers. The slab's free faces can set its gap. The melt's height is fixed by an assumed volume for each oxide, which the added thickness mostly repeats.", "note": "This is one small glass. Its step scatters from glass to glass by 0.6 to 1.2 V, depending on the layer, so only the mean of many is a prediction. A state's shares are as our DFT code divides it among the atoms, and another division would give other shares.", "caution": "Some of these results are doubtful; see the notes after them.", "zero_of_the_shifts": "The blank only adds HfO₂ to HfO₂, which should shift nothing, yet its vacuum step lies 0.26 ± 0.05 V from that of the stack with no layer, for an unknown cause. So the zero of these shifts is unsure by about that much, and those from the blank were mostly more negative than the measured ones.", "threshold_shift_of_all_cells_V": {"mean": -0.481, "standard_error": 0.098, "cells": 127, "mean_from_the_stack_with_no_layer": -0.208}, "r2SCAN": {"vacuum_step_hafnia_less_silica_eV": -1.422, "slab_gap_eV": 4.339, "highest_filled_state_shares": {"O": 0.94, "Si": 0.06, "Hf": 0.0, "P": 0.0, "Pr": 0.0}, "lowest_empty_state_shares": {"O": 0.4, "Si": 0.0, "Hf": 0.59, "P": 0.0, "Pr": 0.0}, "threshold_shift_V": 0.057, "largest_force_left_eV_per_angstrom": 0.186, "dopants": {"P": {"effective_coordination_number": 3.88, "oxygen_bond_angstrom": 1.535, "share_of_its_oxygens_on_Si": 0.18, "share_of_its_oxygens_on_Hf": 0.41}, "Pr": {"effective_coordination_number": 5.97, "oxygen_bond_angstrom": 2.427, "share_of_its_oxygens_on_Si": 0.21, "share_of_its_oxygens_on_Hf": 0.36}}, "Si_O_Si_bridges": 46, "oxygens_on_one_Si": 5, "O_O_bonds": 0}, "structure_from_the_learned_potentials": {"cell_angstrom": [10.5, 10.5, 30.0], "elements": "O O O O O Si Si O Si Si Si Si O O O O O O Si O O O Si O Si Si O Si Si O O O O O O Si O O O O Si O O O O Si Si Si O O O Si Si Si O O O O O O O Si O O O Si O O Si Si O O Hf O O O Hf Hf O O O O Hf O O Hf O O Hf O Hf O O O Hf O O O O O Hf Hf O O O O O O O Hf O O O O O O O Hf Hf Hf Hf O O O O O Hf O O Hf Hf O O Hf Hf O O Hf Hf O Hf Hf O O O O P O O Pr Pr P O O O O P O P O P O P O O O O O O O", "tags": "00011101110100101100001110110011101000110001010010101100001001111000111112211211212111211122221112222112222221121112112221112222221211211211122111111111111111111111111111", "positions_angstrom": [[0.65, 7.372, 8.569], [7.923, 1.244, 8.798], [8.606, 9.774, 5.785], [2.207, 3.016, 13.757], [2.939, 0.461, 10.719], [7.999, 6.596, 9.925], [7.054, 9.508, 6.228], [6.736, 6.592, 10.984], [8.195, 2.806, 9.144], [5.523, 5.581, 11.432], [3.577, 5.791, 7.16], [2.955, 9.652, 13.524], [9.646, 9.429, 8.093], [1.666, 3.479, 5.233], [8.939, 7.917, 10.086], [0.365, 2.667, 7.331], [1.05, 4.791, 9.838], [2.529, 6.608, 10.973], [6.63, 6.561, 6.963], [2.725, 1.775, 6.854], [2.504, 6.864, 6.561], [7.392, 6.573, 8.408], [0.244, 0.792, 13.0], [0.529, 1.146, 11.445], [6.352, 2.859, 11.583], [6.426, 0.661, 8.535], [5.507, 0.306, 9.904], [10.232, 4.351, 10.584], [10.016, 9.482, 6.524], [9.395, 3.806, 5.46], [9.554, 2.978, 9.989], [8.967, 5.374, 10.372], [4.247, 10.106, 12.551], [0.58, 0.2, 6.342], [7.537, 1.928, 12.336], [1.262, 1.297, 7.344], [8.175, 3.65, 7.773], [7.003, 2.709, 5.534], [6.892, 3.141, 10.093], [4.533, 5.149, 10.289], [0.353, 3.848, 6.184], [1.536, 0.612, 8.773], [5.041, 6.431, 7.252], [5.002, 1.984, 11.732], [3.737, 4.37, 6.414], [2.98, 6.664, 12.497], [5.783, 1.675, 5.843], [3.136, 2.977, 5.849], [0.192, 4.118, 12.172], [4.432, 2.27, 5.116], [1.476, 10.301, 13.368], [7.929, 3.869, 6.187], [2.732, 5.15, 10.157], [1.388, 0.274, 10.329], [6.676, 9.743, 7.8], [6.801, 7.912, 6.058], [5.627, 1.62, 7.478], [6.175, 0.134, 5.401], [4.649, 6.441, 12.587], [0.434, 5.36, 6.801], [0.163, 8.031, 6.108], [10.231, 8.495, 9.288], [0.657, 9.323, 10.359], [6.165, 4.305, 12.261], [2.788, 8.087, 13.183], [0.928, 6.899, 7.014], [2.892, 5.455, 8.591], [7.207, 5.324, 6.076], [4.472, 0.557, 11.169], [1.766, 4.158, 12.642], [2.743, 3.956, 11.386], [2.155, 5.577, 13.361], [1.503, 0.277, 20.555], [1.599, 0.189, 22.871], [10.344, 8.294, 24.881], [4.842, 6.535, 19.053], [9.26, 8.227, 18.449], [3.347, 1.606, 23.354], [5.61, 9.202, 20.394], [10.345, 1.285, 21.245], [6.848, 0.236, 24.826], [6.907, 1.216, 21.165], [10.345, 6.854, 23.358], [6.881, 6.583, 21.213], [8.075, 8.958, 19.77], [4.704, 5.372, 17.485], [5.095, 7.969, 23.067], [3.089, 9.608, 20.807], [4.07, 8.287, 19.688], [9.5, 2.132, 17.034], [5.096, 9.442, 24.456], [8.607, 5.441, 22.872], [3.346, 0.237, 24.827], [8.593, 7.967, 23.07], [3.088, 10.499, 16.878], [5.039, 1.906, 19.374], [9.015, 6.373, 19.068], [6.842, 8.295, 24.884], [5.096, 2.72, 23.064], [6.847, 5.485, 24.826], [5.096, 4.192, 24.455], [1.796, 5.648, 20.678], [3.527, 4.301, 20.66], [10.349, 5.486, 24.831], [3.346, 5.487, 24.829], [3.347, 8.297, 24.882], [8.607, 0.189, 22.872], [1.598, 5.439, 22.872], [10.348, 0.235, 24.829], [8.528, 5.45, 20.746], [6.743, 3.998, 21.212], [8.596, 2.718, 23.069], [3.583, 3.772, 17.59], [10.421, 6.248, 21.243], [3.489, 6.776, 21.242], [1.595, 7.967, 23.071], [6.439, 9.604, 15.727], [4.917, 0.449, 20.804], [3.344, 6.857, 23.356], [6.844, 6.856, 23.358], [1.596, 9.442, 24.457], [4.956, 1.131, 16.111], [8.721, 3.811, 19.565], [2.041, 1.508, 15.792], [5.101, 0.193, 22.871], [10.348, 3.045, 24.879], [8.596, 9.441, 24.456], [6.844, 3.046, 24.88], [1.599, 2.718, 23.067], [1.598, 4.191, 24.456], [8.766, 10.493, 20.751], [3.348, 3.045, 24.881], [4.187, 9.499, 18.1], [5.272, 5.362, 20.748], [6.845, 1.608, 23.356], [7.185, 1.22, 14.639], [1.816, 8.88, 17.163], [8.6, 4.191, 24.456], [3.094, 2.872, 19.268], [1.355, 4.184, 19.392], [6.943, 2.814, 19.671], [10.348, 1.604, 23.355], [5.097, 5.442, 22.87], [3.156, 1.607, 21.186], [2.065, 7.248, 19.128], [0.854, 3.77, 15.743], [7.675, 0.666, 13.224], [0.014, 9.554, 19.888], [7.645, 7.02, 14.557], [5.788, 8.179, 14.03], [10.052, 4.478, 17.651], [1.838, 7.383, 17.561], [5.956, 4.385, 18.792], [7.196, 1.134, 17.083], [5.966, 6.278, 16.144], [0.139, 1.898, 14.189], [1.329, 2.577, 14.999], [9.174, 0.253, 13.174], [8.745, 0.978, 17.576], [7.983, 7.621, 16.957], [6.329, 0.58, 15.899], [3.521, 9.668, 15.019], [7.55, 6.499, 16.004], [9.242, 10.094, 17.296], [2.194, 1.058, 18.718], [2.989, 6.593, 16.918], [0.416, 6.887, 17.306], [8.41, 1.2, 19.087], [6.886, 9.97, 12.831], [8.256, 5.196, 16.275]]}, "structure_after_r2SCAN": {"cell_angstrom": [10.5, 10.5, 30.0], "elements": "O O O O O Si Si O Si Si Si Si O O O O O O Si O O O Si O Si Si O Si Si O O O O O O Si O O O O Si O O O O Si Si Si O O O Si Si Si O O O O O O O Si O O O Si O O Si Si O O Hf O O O Hf Hf O O O O Hf O O Hf O O Hf O Hf O O O Hf O O O O O Hf Hf O O O O O O O Hf O O O O O O O Hf Hf Hf Hf O O O O O Hf O O Hf Hf O O Hf Hf O O Hf Hf O Hf Hf O O O O P O O Pr Pr P O O O O P O P O P O P O O O O O O O", "tags": "00011101110100101100001110110011101000110001010010101100001001111000111112211211212111211122221112222112222221121112112221112222221211211211122111111111111111111111111111", "positions_angstrom": [[0.65, 7.372, 8.569], [7.923, 1.244, 8.798], [8.606, 9.774, 5.785], [2.387, 2.904, 13.495], [3.007, 0.544, 10.701], [8.011, 6.624, 9.927], [7.054, 9.508, 6.228], [6.769, 6.669, 11.014], [8.212, 2.808, 9.14], [5.558, 5.65, 11.448], [3.577, 5.791, 7.16], [3.13, 9.611, 13.469], [9.646, 9.429, 8.093], [1.666, 3.479, 5.233], [8.969, 7.926, 10.086], [0.365, 2.667, 7.331], [1.01, 5.006, 9.891], [2.597, 6.69, 11.039], [6.63, 6.561, 6.963], [2.725, 1.775, 6.854], [2.504, 6.864, 6.561], [7.392, 6.573, 8.408], [0.432, 0.81, 12.981], [0.644, 1.204, 11.429], [6.411, 2.888, 11.579], [6.426, 0.661, 8.535], [5.547, 0.292, 9.878], [10.232, 4.4, 10.586], [10.016, 9.482, 6.524], [9.395, 3.806, 5.46], [9.589, 3.019, 9.953], [8.92, 5.372, 10.411], [4.354, 9.892, 12.347], [0.58, 0.2, 6.342], [7.701, 2.075, 12.302], [1.262, 1.297, 7.344], [8.175, 3.65, 7.773], [7.003, 2.709, 5.534], [6.901, 3.162, 10.072], [4.557, 5.286, 10.3], [0.353, 3.848, 6.184], [1.536, 0.612, 8.773], [5.041, 6.431, 7.252], [5.125, 1.92, 11.778], [3.737, 4.37, 6.414], [3.061, 6.678, 12.568], [5.783, 1.675, 5.843], [3.136, 2.977, 5.849], [0.25, 4.079, 12.145], [4.432, 2.27, 5.116], [1.673, 10.318, 13.306], [7.929, 3.869, 6.187], [2.739, 5.262, 10.158], [1.459, 0.29, 10.327], [6.676, 9.743, 7.8], [6.801, 7.912, 6.058], [5.627, 1.62, 7.478], [6.175, 0.134, 5.401], [4.74, 6.504, 12.649], [0.434, 5.36, 6.801], [0.163, 8.031, 6.108], [10.259, 8.515, 9.295], [0.7, 9.344, 10.357], [6.171, 4.337, 12.241], [2.811, 8.039, 13.353], [0.928, 6.899, 7.014], [2.892, 5.455, 8.591], [7.207, 5.324, 6.076], [4.546, 0.532, 11.14], [1.849, 4.12, 12.513], [2.766, 3.949, 11.212], [2.283, 5.478, 13.312], [2.331, 0.639, 20.318], [2.418, 0.573, 22.58], [11.162, 8.678, 24.59], [5.664, 6.884, 18.797], [10.16, 8.673, 18.085], [4.165, 1.99, 23.063], [6.436, 9.664, 19.939], [11.155, 1.659, 20.952], [7.667, 0.62, 24.535], [7.731, 1.597, 20.894], [11.163, 7.238, 23.066], [7.681, 6.985, 20.917], [8.929, 9.382, 19.354], [5.584, 5.756, 17.217], [5.914, 8.353, 22.776], [3.929, 9.978, 20.569], [4.877, 8.626, 19.456], [9.587, 2.653, 16.659], [5.915, 9.826, 24.165], [9.426, 5.824, 22.58], [4.165, 0.62, 24.536], [9.412, 8.35, 22.778], [3.593, 10.714, 16.705], [5.856, 2.336, 19.125], [9.836, 6.825, 18.735], [7.661, 8.679, 24.593], [5.914, 3.104, 22.773], [7.666, 5.869, 24.535], [5.915, 4.576, 24.164], [2.6, 5.972, 20.37], [4.342, 4.668, 20.35], [11.168, 5.869, 24.54], [4.165, 5.871, 24.538], [4.166, 8.68, 24.591], [9.426, 0.573, 22.58], [2.417, 5.823, 22.581], [11.167, 0.618, 24.538], [9.356, 5.904, 20.434], [7.541, 4.375, 20.957], [9.415, 3.101, 22.778], [4.426, 4.185, 17.325], [11.236, 6.637, 20.944], [4.293, 7.13, 20.963], [2.414, 8.351, 22.78], [6.756, 9.682, 15.605], [5.738, 0.851, 20.514], [4.163, 7.24, 23.065], [7.662, 7.24, 23.066], [2.415, 9.826, 24.166], [5.411, 1.286, 16.077], [9.55, 4.234, 19.333], [2.406, 1.553, 15.616], [5.92, 0.577, 22.58], [11.167, 3.429, 24.587], [9.415, 9.824, 24.165], [7.663, 3.43, 24.589], [2.418, 3.101, 22.776], [2.417, 4.575, 24.165], [9.592, 10.871, 20.45], [4.167, 3.429, 24.59], [4.745, 9.62, 17.779], [6.085, 5.722, 20.48], [7.664, 1.991, 23.064], [7.534, 1.339, 14.607], [2.275, 9.091, 17.006], [9.418, 4.575, 24.165], [3.868, 3.259, 18.962], [2.134, 4.511, 19.097], [7.766, 3.216, 19.418], [11.166, 1.988, 23.064], [5.916, 5.826, 22.579], [3.951, 1.995, 20.891], [2.861, 7.464, 18.831], [1.328, 3.83, 15.562], [7.879, 0.798, 13.156], [0.853, 9.921, 19.614], [8.267, 7.537, 14.154], [6.104, 8.285, 13.887], [10.657, 4.845, 17.335], [2.619, 7.588, 17.269], [6.858, 4.777, 18.475], [7.681, 1.054, 17.037], [6.79, 6.739, 15.874], [0.357, 1.887, 14.208], [1.639, 2.579, 14.838], [9.347, 0.322, 13.091], [9.269, 1.34, 17.279], [8.919, 8.097, 16.525], [6.747, 0.644, 15.85], [3.91, 9.815, 14.844], [8.368, 7.009, 15.588], [10.061, 10.607, 16.969], [2.982, 1.398, 18.457], [3.887, 7.035, 16.598], [1.324, 6.885, 16.928], [9.183, 1.589, 18.821], [7.0, 10.169, 12.761], [9.084, 5.702, 15.797]]}, "notes_on_the_results": {"known_limit": "Where our DFT code holds a lanthanide's 4f shell in the core, it uses pslibrary's PAW files with an added f projector. That projector was set by agreement with VASP, so a repeat in VASP isn't wholly independent. "}, "run_times": ["melt and quench of 2 cells with the learned potential PET-MAD, 64 runs (170 atoms): 2,153 to 7,219 s each on 4 vCPUs (AMD EPYC, Intel Xeon).", "r²SCAN relaxation in our DFT code, 128 runs (170 atoms): 154 to 1,458 s each on 16 vCPUs (AMD EPYC, Intel Xeon).", "HSE06 single point in our DFT code, 4 runs (170 atoms): 589 to 889 s each on 16 vCPUs (AMD EPYC, Intel Xeon)."]}